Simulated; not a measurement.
{"formula": "Au5Zn4", "space_group": "P6_3/mcm", "property": "optical response and colour of a metal", "method": {"name": "r²SCAN", "program": "dft", "known_error": "In our tests on 21 metals, its reflectance near 633 nm missed the measured one by 4 percentage points in the median, but by 19 to 28 in copper, TiN and AuAl₂, and in an earlier test by 38 in VN."}, "notes": ["The spectrum is that of independent particles, without local fields or spin–orbit coupling. The free electrons' damping isn't calculated, but taken as 0.1 eV. The transitions between bands are smeared by 0.1 eV, and their lifetimes, which would smooth peaks and dips, are left out.", "A reflectance is a flat surface's at normal incidence, and the colour is that of its mirror reflection in daylight. They and ε are means over polarisations. The film is free-standing and has that mean ε, and the sunlight is AM1.5G. The sphere is far smaller than the wavelength, and a value for a range is a mean over photon energy.", "r²SCAN puts the filled d bands of Au too high, so any transitions from them begin too low, in a true metal by some tenths of an eV.", "The lowest plasmon is taken as the first energy at which ε₁ rises through zero with an ε₂ under 2, or under 5 if that zero is sharp."], "structure": {"cell": {"a": 7.772, "c": 5.519}, "sites": [["Au", "4d", "1/3", "2/3", 0], ["Au", "6g", 0.2963, 0, 0.25], ["Zn", "2b", 0, 0, 0], ["Zn", "6g", 0.6344, 0, 0.25]], "relaxed_in": "r²SCAN", "starting_structure": "a calculated one from the Alexandria database"}, "values": {"unscreened_plasma_energy_of_free_electrons_eV": 6.37, "polarisation_of_plasmon_and_onset": "none, as they are those of the mean ε", "lowest_plasmon_eV": null, "interband_onset_eV": null, "reflectance_percent": {"450 nm": 69, "550 nm": 72, "633 nm": 77, "650 nm": 77}, "permittivity_at_633_nm": {"ε1": -18, "ε2": 14}, "interband_ε2": {"0.5 eV": 184, "0.75 eV": 61, "1 eV": 34, "1.25 eV": 27, "1.5 eV": 17, "2 eV": 13, "3 eV": 7.4, "5 eV": 3.7}, "plasmonic_quality_−ε1/ε2_at_633_nm": 1.3, "colour_CIELAB": {"L*": 88, "a*": 2, "b*": 4, "C*": 4}, "sunlight_absorbed_by_an_opaque_piece_percent": 21, "daylight_through_a_10_nm_film_percent": 27, "width_of_hyperbolic_range_eV": 0.0, "absorption_of_a_small_sphere_in_water_um2_per_um3": {"400 to 700 nm": 17, "700 to 1350 nm": 2.1}, "mean_interband_ε2_from_800_to_2500_nm": 49}, "ground_state": {"method": "r²SCAN", "program": "dft", "energy_above_hull_meV_per_atom": 25, "magnetic_order": "none"}, "notes_on_the_results": {"notes": ["The mean ε₁ first rises through zero at 6.41 eV, but with an ε₂ of 3.6 that is too damped to count as a plasmon. With such a loss a zero counts only if its width is under a fifth of its energy, and this one's width is more than that energy. The mean ε has no plasmon up to 22 eV.", "The mean ε₂ of the transitions between bands is already over 1 at 0.3 eV, the lowest energy that is looked at, so no onset is given.", "At 633 nm, depending on the polarisation, it reflects 75% across c and 80% along c, a contrast of 5 points.", "Between 0.5 and 5 eV, a small sphere of it in water absorbs with its most prominent peak at 4.84 eV, where its cross-section for each volume is 115 μm² per μm³ and ε is −1.9 + 3.6i for the polarisation that absorbs most. The sphere's plasmon needs ε₁ near −3.5 and a small ε₂.", "From 6.07 eV to 6.72 eV, ε₁ is negative for one polarisation and positive for another. But to count as hyperbolic it has to be larger in size than ε₂ in both, and no such range is 0.05 eV wide. Within that stretch it comes nearest at 6.48 eV, where ε is 0.18 + 3.5i across c and −0.19 + 3.7i along c."]}, "run_times": {"this_property": ["r²SCAN single point with independent-particle optics (18 atoms, 288 k-points, 232 bands, k·p interpolation between the k-points): 5.2 min on 4 vCPUs (Intel Xeon)."]}}